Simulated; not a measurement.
{"formula": "AgCuInGaTe4", "space_group": "I-4", "property": "surface energy and band edges", "of": {"face": "(1 0 1)", "terminations": ["Ag, with Te at 0.84 Å beneath it as cut", "Te, with In at 0.74 Å beneath it as cut"]}, "method": {"name": "r²SCAN+rVV10 on a slab, with HSE06 for the band edges that are marked so", "program": "dft", "known_error": "In our tests on ten faces, ionisation energies were on average 0.4 eV off in HSE06 and 0.8 in r²SCAN, and up to 1.1 and 1.7 too low (MgO), and seven faces' affinities 0.3 and 0.4 eV off on average, and up to 0.9 and 1.2; the surface energy is untested."}, "notes": ["The cut breaks 4.6 Ag–Te (2.76 Å), 2.3 Cu–Te (2.57 Å) and 2.3 In–Te (2.81 Å) bonds per nm², for the two new faces together.", "The slab's two sides differ, so its energy and stress are their means, and any pair of numbers is in the order of the terminations.", "The slab is bare and stoichiometric. A learned potential (PET-OMat) chose its cut and starting positions, from which r²SCAN+rVV10 relaxed it, with its middle held. A reconstruction may have been missed.", "The remaining notes are on the crystal's structure and ground state.", "r²SCAN+rVV10 puts Cu's and Ag's filled d levels too high, so such a compound's gap is typically 0.6 to 1.1 eV too narrow, and can close.", "With spin–orbit coupling a gap in r²SCAN+rVV10 is usually too narrow, so it needn't be nearer the real one than the gap without."], "caution": "Some of these results are doubtful; see the notes after them.", "values": {"mean_surface_energy_J_per_m2": 0.49, "ionisation_energy_eV": [4.88, 4.96], "electron_affinity_eV": [4.3, 4.38], "ionisation_energy_hse06_eV": [5.19, 5.28], "electron_affinity_hse06_eV": [4.09, 4.18], "mean_tensile_surface_stress_averaged_over_directions_N_per_m": 0.1, "outer_atoms_move_out_from_slab_middle_A": [{"Ag": -1.06}, {"Te": -0.1}]}, "structure": {"cell": {"a": 6.256, "c": 12.25}, "sites": [["Ag", "2a", 0, 0, 0], ["Cu", "2c", 0, 0.5, 0.25], ["In", "2d", 0, 0.5, 0.75], ["Ga", "2b", 0, 0, 0.5], ["Te", "8g", 0.2241, 0.2581, 0.3744]], "relaxed_in": "r²SCAN+rVV10", "starting_structure": "a calculated one from the Materials Project", "slab": {"atoms": 32, "thickness_A": 22.3, "surface_cell": {"a": 6.26, "b": 7.56, "gamma": 114.5}}}, "ground_state": {"method": "r²SCAN+rVV10", "program": "dft", "energy_above_hull_meV_per_atom": 5, "magnetic_order": "none"}, "notes_on_the_results": {"notes": ["Relaxing moves Ag atoms by up to 1.3 Å, so the values are of a face that has rearranged, and may no longer end as it was cut.", "The values leave out spin–orbit coupling, which takes the crystal's gap from 0.58 to 0.40 eV, and can move both band edges.", "Another cut of this face gives 0.47 J/m², as the mean of its two sides."]}, "run_times": {"this_property": ["The learned potential PET-OMat, first guess at the structure, which DFT may not use (8 atoms): 8 s on 4 vCPUs (Intel Xeon).", "The learned potential PET-OMat, screening and relaxations of candidate slabs, 3 runs (at most 128 atoms): from 56 s (1 face) to 5.3 min (14 faces) on 16 vCPUs (AMD EPYC), summing to 8.0 min.", "r²SCAN+rVV10 single point, 26 runs: from 23 s (24 atoms, 9 k-points, cell with vacuum) to 11 min (64 atoms, 45 k-points, cell with vacuum) on 16 vCPUs, summing to 47 min.", "r²SCAN+rVV10 single point, 4 runs: from 17 s (8 atoms, 140 k-points) to 3.4 min (24 atoms, 20 k-points, cell with vacuum) on 4 vCPUs, summing to 5.9 min.", "r²SCAN+rVV10 relaxation in a fixed cell, 2 runs (24 atoms, cell with vacuum, 5 steps): 1.7 min (12 k-points) and 2.0 min (9 k-points) on 4 vCPUs.", "r²SCAN+rVV10 relaxation in a fixed cell, 8 runs (cell with vacuum): from 49 s (32 atoms, 12 k-points, 6 steps) to 5.0 min (48 atoms, 8 k-points, 16 steps) on 16 vCPUs (AMD EPYC), summing to 19 min.", "r²SCAN+rVV10 single point with band energies, 5 runs (cell with vacuum): from 72 s (32 atoms, 20 k-points, bands at 20 k-points) to 5.1 min (64 atoms, 15 k-points, bands at 17 k-points) on 16 vCPUs (AMD EPYC), summing to 14 min.", "r²SCAN+rVV10 single point with band energies (8 atoms, 75 k-points, bands at 1 k-point): 12 s on 4 vCPUs (AMD EPYC).", "HSE06 single point with band energies (8 atoms, 75 k-points, bands at 1 k-point): 34 s on 16 vCPUs (Intel Xeon).", "HSE06 single point, 3 runs (24 atoms, 9 k-points, cell with vacuum): 13 to 26 min each on 16 vCPUs, summing to 54 min.", "HSE06 single point, 2 runs (48 atoms, 6 k-points, cell with vacuum): 38 to 40 min each on 32 vCPUs (AMD EPYC).", "Together these used 80 vCPU-hours.", "These runs were for 6 cuts of its faces together."]}}